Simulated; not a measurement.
{"material": "amorphous Ge₂₆S₅₈Te₁₆", "nominal_atomic_percent": {"Ge": 26.0, "S": 58.0, "Te": 16.0}, "how_its_cells_were_made": "A learned potential (a NEP) cooled 6 melts of about 100 atoms (starting temperature 1200 K) at 0.7 K/ps, under 0.3 GPa, and another, PET-MAD, annealed them. VASP, in r²SCAN+rVV10 without spin, then relaxed each glass's atoms and volume at 0 K. The melts were cooled under a load, which was chosen to bring six trial glasses near their measured densities. So fast a quench leaves more disorder than a real glass has, and the composition may really crystallise or unmix.", "cell": "Number 3 of 6. One cell's values scatter about the glass's.", "atoms_in_the_cell": {"Ge": 26, "S": 58, "Te": 16}, "structure": {"method": "A learned potential's quench, last relaxed in r²SCAN+rVV10 by our DFT code.", "cubic_cell_side_angstrom": 14.244, "positions_angstrom": {"Ge": [[12.32, 13.61, 13.24], [5.2, 3.65, 2.6], [2.46, 5.63, 13.37], [7.29, 3.61, 5.36], [11.58, 11.48, 8.85], [13.76, 10.75, 6.98], [12.51, 6.98, 3.49], [7.8, 6.02, 7.78], [7.83, 8.55, 1.01], [6.43, 7.55, 9.78], [1.08, 4.6, 10.14], [13.33, 6.07, 12.84], [3.78, 14.24, 10.08], [12.26, 8.45, 10.57], [10.22, 8.5, 2.51], [0.15, 4.81, 1.67], [14.24, 12.29, 1.36], [10.39, 1.76, 5.32], [14.21, 7.59, 8.54], [1.4, 13.63, 12.74], [5.55, 5.82, 0.76], [4.06, 1.98, 5.34], [9.88, 14.24, 0.44], [12.4, 3.79, 4.54], [2.31, 1.71, 8.31], [8.47, 5.05, 10.97]], "S": [[10.53, 3.07, 3.51], [5.43, 3.62, 0.38], [7.25, 3.07, 3.23], [7.6, 6.99, 11.61], [4.37, 1.95, 9.1], [8.45, 2.06, 6.44], [7.91, 8.22, 8.21], [10.51, 13.81, 5.17], [12.26, 2.5, 6.34], [10.75, 6.34, 2.3], [14.15, 3.23, 3.24], [12.01, 7.21, 8.72], [1.42, 5.91, 8.34], [0.27, 6.87, 2.52], [8.31, 1.52, 0.46], [1.14, 14.11, 0.68], [4.81, 5.82, 2.89], [2.03, 2.36, 6.21], [2.12, 13.76, 8.67], [11.76, 7.63, 12.59], [6.28, 9.47, 13.98], [2.08, 4.15, 0.76], [8.14, 8.86, 3.24], [10.89, 10.21, 10.57], [3.02, 0.78, 12.09], [6.87, 3.5, 11.48], [11.53, 10.6, 6.78], [7.7, 0.91, 9.3], [4.24, 6.97, 13.63], [12.75, 4.59, 0.17], [7.7, 6.33, 0.67], [13.76, 11.87, 8.91], [0.96, 11.66, 5.53], [12.91, 12.8, 3.06], [12.49, 5.84, 5.4], [10.08, 4.57, 12.42], [13.74, 14.21, 11.66], [9.55, 12.52, 1.84], [12.0, 9.15, 3.68], [0.22, 8.79, 10.39], [1.25, 10.46, 1.64], [11.93, 0.89, 0.58], [0.62, 2.53, 9.46], [12.82, 11.59, 14.04], [8.07, 5.69, 5.6], [9.28, 4.79, 8.91], [5.17, 12.59, 10.23], [1.92, 11.5, 12.4], [10.18, 13.32, 12.61], [5.79, 5.67, 8.71], [0.93, 7.21, 13.29], [13.3, 4.84, 10.99], [3.52, 2.32, 3.2], [10.51, 13.39, 9.07], [0.47, 8.72, 6.7], [5.21, 3.72, 6.17], [9.86, 9.27, 0.43], [2.91, 4.61, 11.43]], "Te": [[8.52, 13.57, 3.74], [0.09, 13.73, 4.73], [7.55, 11.15, 12.76], [3.96, 13.1, 3.03], [4.41, 10.19, 7.97], [8.06, 12.82, 9.4], [4.35, 8.92, 10.38], [3.02, 9.04, 4.26], [10.69, 2.51, 11.39], [8.08, 1.44, 11.69], [4.99, 10.54, 3.06], [5.06, 13.87, 5.55], [4.47, 7.96, 6.27], [5.68, 13.15, 13.07], [6.26, 0.09, 1.37], [3.15, 11.08, 0.24]]}}, "density": {"method": "The volume that VASP's r²SCAN+rVV10 gave after the learned potential's quench.", "known_error": "It was about 4% under the measured density in 32 chalcogenide glasses and films.", "g_per_cm3": 3.33}, "thermal_conductivity": {"method": "Calculated by the harmonic theory of Allen and Feldman, in r²SCAN+rVV10 without spin, by our plane-wave PAW DFT code. That relaxed the cell's atoms again at its volume, to 0.003 eV/Å, and found its force constants by perturbation theory, at 300 eV and Γ. They were interpolated to 4×4×4 wavevectors, with the long-ranged forces of the Born charges. A mode's diffusivity sums its couplings to the others by the heat flux, and we gave that sum's delta function a Gaussian's standard deviation of 0.55 meV, which is four spacings of the lower half of the modes. The modes have Bose–Einstein statistics, and the structure is frozen at every temperature. Anharmonicity, the long free paths of sound waves, any electrons' heat and a film's interfaces are left out.", "known_error": "It usually reads low, and it failed its check on changes. For about 35 chalcogenide glasses and films at room temperature, it gave a median of about 0.75 of the measured value, and 0.6 to 1.15 for eight in ten. Most bulk selenides read about 0.7, as did Ge₂Sb₂Te₅, the best-measured film, while one laboratory's films and two Te-rich glasses mostly read high. It followed the changes among bulk Ge–Ga–Se glasses, but among like tellurides it did worse than assuming none. Other temperatures are unchecked, and many such glasses soften or crystallise below 600 K.", "at_300_k_w_per_m_k": 0.175, "along_x_y_and_z_at_300_k_w_per_m_k": [0.186, 0.147, 0.191], "by_temperature_w_per_m_k": {"100 K": 0.142, "150 K": 0.157, "200 K": 0.166, "250 K": 0.171, "300 K": 0.175, "400 K": 0.178, "500 K": 0.18, "600 K": 0.181}}, "dielectric_response": {"method": "Perturbation theory in r²SCAN+rVV10 by our DFT code, on one shifted k-point, with the ions' part from the harmonic modes at Γ. One soft mode can dominate that part in a cell.", "known_error": "These weren't checked against measurements, and defect levels in a quenched cell's gap can inflate them. In 99 chalcogenide cells the electronic constant was a median 6% above that of a method in VASP, and the static one 9%.", "electronic_dielectric_constant": 5.56, "static_dielectric_constant": 8.46, "mean_born_charges_e": {"Ge": 2.55, "S": -1.34, "Te": 0.72}}, "run_times": ["r²SCAN+rVV10 relaxation, perturbation theory with a field and Allen–Feldman sums in our DFT code (100 atoms): 728 s on 16 vCPUs (AMD EPYC)."]}